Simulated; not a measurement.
{"material": "amorphous Ge₃₀P₁₀Se₆₀", "nominal_atomic_percent": {"Ge": 30.0, "P": 10.0, "Se": 60.0}, "how_its_cells_were_made": "A learned potential (a NEP) cooled 6 melts of about 100 atoms (starting temperature 1200 K) at 0.7 K/ps, under 0.3 GPa, and another, PET-MAD, annealed them. VASP, in r²SCAN+rVV10 without spin, then relaxed each glass's atoms and volume at 0 K. The melts were cooled under a load, which was chosen to bring six trial glasses near their measured densities. So fast a quench leaves more disorder than a real glass has, and the composition may really crystallise or unmix.", "cell": "Number 6 of 6. One cell's values scatter about the glass's.", "atoms_in_the_cell": {"Ge": 30, "P": 10, "Se": 60}, "structure": {"method": "A learned potential's quench, last relaxed in r²SCAN+rVV10 by our DFT code.", "cubic_cell_side_angstrom": 14.35, "positions_angstrom": {"Ge": [[2.11, 9.95, 1.19], [5.56, 0.63, 13.37], [1.58, 3.33, 7.83], [6.27, 4.78, 10.34], [7.26, 5.7, 3.64], [4.37, 3.8, 13.35], [8.33, 3.22, 5.16], [2.28, 0.84, 12.51], [0.84, 3.93, 13.21], [11.56, 6.31, 13.08], [5.12, 12.7, 8.21], [6.72, 11.46, 13.9], [14.12, 8.96, 2.9], [8.97, 8.29, 13.28], [3.32, 5.05, 4.62], [1.91, 13.36, 9.21], [7.45, 10.33, 10.75], [5.08, 9.62, 13.53], [0.92, 0.03, 5.12], [8.32, 14.3, 4.96], [2.38, 13.58, 2.08], [0.72, 9.18, 10.41], [1.55, 2.46, 4.81], [9.01, 11.01, 5.84], [6.88, 9.23, 2.37], [3.11, 13.52, 5.72], [10.11, 0.8, 12.66], [13.84, 5.96, 10.54], [11.9, 9.22, 4.98], [8.71, 14.29, 0.95]], "P": [[8.79, 3.46, 8.46], [12.62, 11.18, 10.61], [8.57, 8.69, 5.87], [7.07, 10.79, 8.47], [2.88, 6.5, 9.61], [1.81, 5.78, 7.81], [0.03, 12.67, 7.82], [11.49, 3.3, 0.04], [8.86, 2.68, 10.52], [10.56, 2.5, 5.75]], "Se": [[8.54, 10.3, 0.61], [6.67, 1.54, 5.44], [4.87, 5.89, 8.68], [9.74, 0.3, 3.04], [14.03, 6.49, 8.21], [11.98, 7.95, 2.97], [13.94, 0.44, 7.07], [10.93, 3.69, 7.68], [4.06, 0.15, 3.79], [0.4, 11.24, 11.52], [0.52, 7.45, 12.04], [0.74, 0.38, 10.81], [2.35, 6.87, 5.92], [11.91, 2.31, 12.36], [11.52, 8.51, 13.68], [10.38, 13.2, 13.98], [3.9, 11.44, 6.39], [0.04, 13.43, 3.26], [9.13, 11.65, 8.15], [2.79, 8.78, 9.26], [9.92, 4.96, 14.1], [4.99, 2.41, 0.75], [14.22, 9.65, 5.2], [7.23, 8.59, 7.67], [2.6, 5.33, 13.91], [6.57, 2.4, 10.25], [8.36, 5.53, 9.45], [5.76, 8.81, 11.39], [14.23, 3.63, 6.06], [10.99, 11.41, 4.66], [5.98, 5.44, 12.59], [12.57, 12.95, 9.19], [7.19, 12.45, 11.82], [13.07, 9.42, 9.17], [1.72, 7.8, 2.22], [0.4, 3.8, 10.86], [8.51, 7.35, 2.55], [3.35, 0.46, 7.84], [11.51, 5.82, 10.76], [8.51, 1.95, 14.01], [2.75, 9.86, 13.25], [7.54, 5.3, 5.97], [2.02, 3.91, 2.98], [4.93, 6.19, 3.27], [3.58, 11.97, 10.07], [9.4, 0.46, 10.41], [10.66, 8.13, 6.7], [3.58, 3.19, 6.13], [3.68, 2.48, 11.48], [14.17, 10.61, 1.18], [3.48, 11.31, 2.48], [6.44, 13.36, 1.06], [7.19, 12.23, 4.91], [9.55, 9.47, 11.18], [10.07, 0.39, 6.55], [3.52, 13.48, 13.42], [0.94, 1.82, 14.24], [5.49, 7.96, 0.72], [8.28, 3.72, 2.83], [13.25, 4.95, 0.04]]}}, "density": {"method": "The volume that VASP's r²SCAN+rVV10 gave after the learned potential's quench.", "known_error": "It was about 4% under the measured density in 32 chalcogenide glasses and films.", "g_per_cm3": 4.06}, "thermal_conductivity": {"method": "Calculated by the harmonic theory of Allen and Feldman, in r²SCAN+rVV10 without spin, by our plane-wave PAW DFT code. That relaxed the cell's atoms again at its volume, to 0.003 eV/Å, and found its force constants by perturbation theory, at 300 eV and Γ. They were interpolated to 4×4×4 wavevectors, with the long-ranged forces of the Born charges. A mode's diffusivity sums its couplings to the others by the heat flux, and we gave that sum's delta function a Gaussian's standard deviation of 0.45 meV, which is four spacings of the lower half of the modes. The modes have Bose–Einstein statistics, and the structure is frozen at every temperature. Anharmonicity, the long free paths of sound waves, any electrons' heat and a film's interfaces are left out.", "known_error": "It usually reads low, and it failed its check on changes. For about 35 chalcogenide glasses and films at room temperature, it gave a median of about 0.75 of the measured value, and 0.6 to 1.15 for eight in ten. Most bulk selenides read about 0.7, as did Ge₂Sb₂Te₅, the best-measured film, while one laboratory's films and two Te-rich glasses mostly read high. It followed the changes among bulk Ge–Ga–Se glasses, but among like tellurides it did worse than assuming none. Other temperatures are unchecked, and many such glasses soften or crystallise below 600 K.", "at_300_k_w_per_m_k": 0.141, "along_x_y_and_z_at_300_k_w_per_m_k": [0.141, 0.143, 0.14], "by_temperature_w_per_m_k": {"100 K": 0.124, "150 K": 0.133, "200 K": 0.138, "250 K": 0.14, "300 K": 0.141, "400 K": 0.143, "500 K": 0.143, "600 K": 0.144}}, "dielectric_response": {"method": "Perturbation theory in r²SCAN+rVV10 by our DFT code, on one shifted k-point, with the ions' part from the harmonic modes at Γ. One soft mode can dominate that part in a cell.", "known_error": "These weren't checked against measurements, and defect levels in a quenched cell's gap can inflate them. In 99 chalcogenide cells the electronic constant was a median 6% above that of a method in VASP, and the static one 9%.", "electronic_dielectric_constant": 6.78, "static_dielectric_constant": 9.74, "mean_born_charges_e": {"Ge": 2.22, "P": 0.73, "Se": -1.23}}, "run_times": ["r²SCAN+rVV10 relaxation, perturbation theory with a field and Allen–Feldman sums in our DFT code (100 atoms): 1,016 s on 16 vCPUs (AMD EPYC)."]}